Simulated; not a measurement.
{"formula": "Cu2PtO4", "space_group": "C2/m", "property": "magnetic ordering temperature, exchange couplings and magnons", "method": {"name": "r²SCAN+U (U = 3 eV on Cu) fit to collinear orders' energies, with a classical Monte Carlo", "program": "The DFT code and UppASD 6.0.2", "known_error": "Our tests had too few crystals with such spins to give its error."}, "notes": ["The couplings are from the energies of collinear orders, with the relaxed crystal held. 30 runs were made, in cells of up to 28 atoms. The k-meshes have 60 to 243 points.", "The magnons are from linear spin-wave theory without anisotropy.", "Without a U, this fit gave KCuF₃ five times its measured temperature, so with spins on Cu its temperatures may be far too high.", "The Curie–Weiss temperature is much rougher than an ordering temperature, and can have the wrong sign where couplings compete.", "A coupling's neighbours are the number of such pairs that an atom of its first site has, on average.", "With the same couplings, quantum spins S would have mean-field and Curie–Weiss temperatures (S + 1)/S times as large as these classical ones.", "With a U the couplings and magnons may still be too strong. Classical spins order too low, which can hide that in the temperature.", "The values leave out spin–orbit coupling.", "The remaining notes are on the crystal's structure and ground state.", "In our tests on ten oxides and oxychlorides of divalent Cu, the gap in r²SCAN with a U missed measured ones by 0.4 eV on average, and was from 1.0 too narrow to 0.4 too wide.", "r²SCAN+U can choose the wrong magnetic order, or give one to a crystal that really has none.", "Where Cu is beyond divalent, the gap and the moments can be false: r²SCAN with a U gave both to LaCuO₃, whose films are paramagnetic metals (Wang et al., arXiv:2504.07369, 2025)."], "caution": "Some of these results are doubtful; see the notes after them.", "structure": {"cell": {"a": 10.623, "b": 3.242, "c": 4.863, "beta": 112.32}, "sites": [["Cu", "4i", 0.3066, 0, 0.3341], ["Pt", "2a", 0, 0, 0], ["O", "4i", 0.1423, 0, 0.4136], ["O", "4i", 0.4017, 0, 0.0793]], "relaxed_in": "r²SCAN+U (U = 3 eV on Cu)", "starting_structure": "a calculated one from the Alexandria database"}, "values": {"neel_temperature_K": 38, "mean_field_temperature_K": 72, "curie_weiss_temperature_K": -25, "model_keeps_the_order": true, "magnon_bandwidth_meV": 51, "fastest_magnon_speed_km_per_s": 15, "slowest_magnon_speed_km_per_s": 0.32, "mean_spins_with_what_they_induce_μB": {"Cu": 1.0}, "chief_couplings": [{"pair": "Cu–Cu", "distance_Å": 2.85, "neighbours": 2, "spins": "parallel", "J_meV": 3.25}, {"pair": "Cu–Cu", "distance_Å": 3.24, "neighbours": 2, "spins": "parallel", "J_meV": -0.87}, {"pair": "Cu–Cu", "distance_Å": 3.41, "neighbours": 2, "spins": "parallel", "J_meV": 0.69}, {"pair": "Cu–Cu", "distance_Å": 3.8, "neighbours": 1, "spins": "opposed", "J_meV": -7.55}, {"pair": "Cu–Cu", "distance_Å": 5.55, "neighbours": 4, "spins": "opposed", "J_meV": 0.23}, {"pair": "Cu–Cu", "distance_Å": 6.07, "neighbours": 1, "spins": "opposed", "J_meV": -1.04}, {"pair": "Cu–Cu", "distance_Å": 6.13, "neighbours": 1, "spins": "opposed", "J_meV": 0.55}, {"pair": "Cu–Cu", "distance_Å": 6.21, "neighbours": 1, "spins": "opposed", "J_meV": -5.46}]}, "ground_state": {"method": "r²SCAN+U", "program": "dft", "energy_above_hull_meV_per_atom": 103, "magnetic_order": "antiferromagnetic"}, "notes_on_the_results": {"notes": ["They are fitted to E = −Σ J e·e over pairs of unit vectors, so a positive J favours parallel spins. There are 16 couplings, out to 6.9 Å, which take in those of longer bonds. Of the couplings, 8 are too small to tell from none, and taken as none. The fit misses the energies by 0.15 meV per spin, where those energies span 21 meV per spin.", "All of one atom's couplings add up to: Cu +18.7 meV. In such a sum each counts as positive where it favours this order. In the model, parallel spins lie 13 meV per spin above this order, with the structure held.", "In the model this order is stable against every small turn, so no spiral, canting or other order lies lower.", "In one direction its order has next to no stiffness, since its layers or chains are hardly coupled or since couplings cancel, and a lone layer or chain of such spins never quite orders. So the Monte Carlo's figure is only an estimate: the temperature at which the order spreads across the finite sample that was simulated, or across one of its layers. Whether and where the real crystal orders would depend on its anisotropy and on quantum fluctuations, which are left out."]}, "run_times": {"this_property": ["r²SCAN+U single point, 5 runs (spin-polarised): from 15 s (7 atoms, 243 k-points) to 27 s (14 atoms, 120 k-points) on 4 vCPUs (AMD EPYC), summing to 1.9 min.", "r²SCAN+U single point, 25 runs (spin-polarised): from 8 s (14 atoms, 135 k-points) to 32 s (28 atoms, 80 k-points) on 16 vCPUs (AMD EPYC), summing to 7.8 min.", "UppASD, classical Heisenberg Monte Carlo temperature scan with the model's ground state and spin waves (4 spins and 28 couplings per cell, supercells of some thousands of spins): 36 s on 16 vCPUs (AMD EPYC).", "Together these used 2.4 vCPU-hours."]}}